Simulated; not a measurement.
{"formula": "ZrRuIrSn", "space_group": "I-4m2", "property": "optical response and colour of a metal", "method": {"name": "r²SCAN", "program": "dft", "known_error": "In our tests on 21 metals, its reflectance near 633 nm missed the measured one by 4 percentage points in the median, but by 19 to 28 in copper, TiN and AuAl₂, and in an earlier test by 38 in VN."}, "notes": ["The spectrum is that of independent particles, without local fields or spin–orbit coupling. The free electrons' damping isn't calculated, but taken as 0.1 eV. The transitions between bands are smeared by 0.1 eV, and their lifetimes, which would smooth peaks and dips, are left out.", "A reflectance is a flat surface's at normal incidence, and the colour is that of its mirror reflection in daylight. They and ε are means over polarisations. The film is free-standing and has that mean ε, and the sunlight is AM1.5G. The sphere is far smaller than the wavelength, and a value for a range is a mean over photon energy. The dip is the lowest clear local minimum from 390 to 750 nm, and its place is only rough.", "The lowest plasmon is taken as the first energy at which ε₁ rises through zero with an ε₂ under 2, or under 5 if that zero is sharp. The strongest peak of energy loss can lie far higher. Over 8 eV ε₁ often grazes zero, so the plasmon can be many eV wide, and another zero could have counted. Its energy hasn't been tested against measurement."], "caution": "Some of these results are doubtful; see the notes after them.", "structure": {"cell": {"a": 4.361, "c": 7.134}, "sites": [["Zr", "2a", 0, 0, 0], ["Ru", "2c", 0, 0.5, 0.25], ["Ir", "2d", 0, 0.5, 0.75], ["Sn", "2b", 0, 0, 0.5]], "relaxed_in": "r²SCAN", "starting_structure": "a calculated one from the Alexandria database"}, "values": {"unscreened_plasma_energy_of_free_electrons_eV": 4.6, "least_unscreened_plasma_energy_over_polarisations_eV": 1.64, "polarisation_of_plasmon_and_onset": "along c", "lowest_plasmon_eV": 15.81, "interband_onset_eV": null, "reflectance_percent": {"450 nm": 52, "550 nm": 49, "633 nm": 47, "650 nm": 47}, "permittivity_at_633_nm": {"ε1": 19, "ε2": 20}, "dip_in_reflectance": {"wavelength_nm": 730, "reflectance_percent": 45}, "interband_ε2": {"0.5 eV": 1.1, "0.75 eV": 1.9, "1 eV": 3.3, "1.25 eV": 6.7, "1.5 eV": 12, "2 eV": 20, "3 eV": 25, "5 eV": 14}, "colour_CIELAB": {"L*": 76, "a*": -1, "b*": -3, "C*": 3}, "sunlight_absorbed_by_an_opaque_piece_percent": 46, "daylight_through_a_10_nm_film_percent": 18, "width_of_hyperbolic_range_eV": 1.11, "absorption_of_a_small_sphere_in_water_um2_per_um3": {"400 to 700 nm": 7.7, "700 to 1350 nm": 4.6}, "mean_interband_ε2_from_800_to_2500_nm": 4.9}, "ground_state": {"method": "r²SCAN", "program": "dft", "energy_above_hull_meV_per_atom": 93, "magnetic_order": "none"}, "notes_on_the_results": {"notes": ["The free electrons' plasma energy is 4.60 eV (1.6 across c and 7.6 along c). The plasmon is given for light polarised along c, where the crystal conducts best. That polarisation's ε₁ first rises through zero at 1.63 eV, but with an ε₂ of 5.9 that is too damped to count as a plasmon. The lowest zero that is sharp, or has little loss, is the plasmon at 15.81 eV.", "Up to 8 eV, the mean ε₂ of the transitions between bands has a local peak of 26 at 2.5 eV. For light polarised along c, the ε₂ of the transitions between bands is already over 1 at 0.3 eV, the lowest energy that is looked at, so no onset is given. But it falls under 1 higher up. Counting only energies below 5 eV, it stays there longest from 0.66 eV, and that stretch ends at 0.93 eV. A clear window, in which it stays under 1 just above the plasmon, is looked for only where the plasmon lies under 5 eV.", "At 633 nm, by axis, ε is 25 + 25i across c and 8.3 + 9.3i along c. Depending on the polarisation, it reflects 53% across c and 35% along c, a contrast of 18 points.", "Between 0.5 and 5 eV, a small sphere of it in water absorbs with its most prominent peak at 1.53 eV, where its cross-section for each volume is 11 μm² per μm³ and ε is −3.4 + 5.4i for the polarisation that absorbs most. By 5 eV that cross-section has risen further, to 38. The sphere's plasmon needs ε₁ near −3.5 and a small ε₂.", "From 0.37 eV to 1.48 eV the crystal is hyperbolic: ε₁ is negative for one polarisation and positive for another, and in both larger in size than ε₂. The loss matters least at 0.86 eV, where ε is 26 + 3.7i across c and −60 + 9.9i along c. Its lower end is set by the positive ε₁, and just beyond it ε is 5.8 + 6.7i across c. Its upper end is set by the negative ε₁, and just beyond it ε is −4.9 + 5.3i along c.", "Its free electrons move almost only along one direction. Such a metal often opens a gap by a Peierls distortion, which needs a larger cell or less symmetry than the relaxation allows."]}, "run_times": {"this_property": ["r²SCAN single point with independent-particle optics (4 atoms, 800 k-points, 400-point k-mesh for the optics, 66 bands, k·p interpolation between the k-points): 55 s on 4 vCPUs (Intel Xeon)."]}}